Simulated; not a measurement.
{"formula": "SrPtSn3", "space_group": "I4mm", "property": "Mössbauer parameters", "of": {"nucleus": "119Sn"}, "method": {"name": "r²SCAN", "program": "dft", "known_error": "In our tests its isomer shifts missed 27 measured ones by 0.12 mm/s on average, and its splittings were typically a quarter off, and too large for tin(II)."}, "notes": ["The parameters are for atoms at rest. Velocities are for the γ ray of 23.87 keV. The splitting has the sign of eQVzz, for the excited level's tabulated quadrupole moment Q of −132 mb (Stone, IAEA, INDC(NDS)-0833, 2021). A site's number counts its element's sites in the structure's order.", "The isomer shift is against CaSnO₃ or SnO₂, from the density at the nucleus by a straight line that is fitted to the measured shifts of 27 sites. How well it ranks similar crystals hasn't been tested.", "Spin–orbit coupling is left out, which can move the gradients at and beside Pt and Sn. In our tests it moved some heavy elements' by next to nothing, and Bi's in Bi₂Se₃ by over half."], "values": {"sites": {"Sn1": {"isomer_shift_mm_per_s": 2.05, "quadrupole_splitting_mm_per_s": 1.01, "Vzz_1e21_V_per_m2": -12.2, "asymmetry": 0, "Vzz_axis": "along c (towards a neighbouring Pt)"}, "Sn2": {"isomer_shift_mm_per_s": 2.15, "quadrupole_splitting_mm_per_s": -1.52, "Vzz_1e21_V_per_m2": 18.4, "asymmetry": 0.03, "Vzz_axis": "at right angles to c"}}, "mean_isomer_shift_mm_per_s": 2.12}, "structure": {"cell": {"a": 4.851, "c": 11.167}, "sites": [["Sr", "2a", 0, 0, 0], ["Pt", "2a", 0, 0, 0.3502], ["Sn", "2a", 0, 0, 0.5832], ["Sn", "4b", 0, 0.5, 0.2481]], "relaxed_in": "r²SCAN", "starting_structure": "a calculated one from the Alexandria database"}, "ground_state": {"method": "r²SCAN", "program": "dft", "energy_above_hull_meV_per_atom": 0, "magnetic_order": "none"}, "notes_on_the_results": {"notes": ["By Löwdin's projections, Sn1's valence shell holds 1.40 s and 2.77 p electrons, of which the p orbital along the axis of Vzz holds 0.99 electrons, and the two across it 0.89 each on average; Sn2's valence shell holds 1.46 s and 2.60 p electrons, of which the p orbital along the axis of Vzz holds 0.72 electrons, and the two across it 0.94 each on average. These counts move charge from anions to cations, so they compare only between sites with like neighbours, and to about 0.03 electron. In our tests such counts followed large changes of a gradient, but not always those of about 10%. In a few test crystals an s electron was worth about +3.6 mm/s of shift, and a p electron −0.4."]}, "run_times": {"this_property": ["r²SCAN single point with electric field gradients, 2 runs (5 atoms): 33 s (1,600 k-points) and 50 s (3,200 k-points) on 4 vCPUs (AMD EPYC).", "r²SCAN single point (5 atoms, 800 k-points): 25 s on 4 vCPUs (AMD EPYC).", "Together these used 7.2 vCPU-minutes."]}}